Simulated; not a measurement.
{"formula": "Na2Bi4O7", "space_group": "C2/c", "property": "electric field gradients and quadrupole couplings", "method": {"name": "r²SCAN", "program": "dft", "known_error": "In our tests on 74 crystals, 83 quadrupole couplings of various elements lay typically 10% from the measured ones, and within 25% four times in five, though small ones can be far off."}, "notes": ["The gradients are for atoms at rest. Vzz is the tensor's principal value of largest size. A coupling is the size of eQVzz/h, for the isotope's tabulated quadrupole moment Q (Stone, IAEA, INDC(NDS)-0833, 2021, and for Bi arXiv:2503.19488). A site's number counts its element's sites in the structure's order. The gradients are calculated with harder PAW data than usual, which can change the gradients at elements other than Bi by about a tenth.", "Spin–orbit coupling is left out, which can move the gradients at and beside Bi. In our tests it moved some heavy elements' by next to nothing, and Bi's in Bi₂Se₃ by over half."], "caution": "Some of these results are doubtful; see the notes after them.", "structure": {"cell": {"a": 11.256, "b": 17.045, "c": 5.866, "beta": 117.36}, "sites": [["Na", "8f", 0.0678, 0.0884, 0.0611], ["Bi", "8f", 0.1383, 0.2495, 0.6746], ["Bi", "8f", 0.2103, 0.4306, 0.2855], ["O", "4e", 0, 0.8133, 0.25], ["O", "8f", 0.1411, 0.1419, 0.4633], ["O", "8f", 0.1934, 0.3127, 0.0565], ["O", "8f", 0.1846, 0.0158, 0.8814]], "relaxed_in": "r²SCAN", "starting_structure": "a calculated one from the Materials Project"}, "values": {"sites": {"Na": {"Vzz_1e21_V_per_m2": 2.01, "asymmetry": 0.09, "isotope": "23Na", "quadrupole_coupling_size_MHz": 5.06, "highest_NQR_line_MHz": 2.53}, "Bi1": {"Vzz_1e21_V_per_m2": -60.5, "asymmetry": 0.21, "Vzz_axis": "at 54° to its shortest bond (to O)", "isotope": "209Bi", "quadrupole_coupling_size_MHz": 617, "highest_NQR_line_MHz": 103}, "Bi2": {"Vzz_1e21_V_per_m2": -66.3, "asymmetry": 0.87, "Vzz_axis": "at 43° to its shortest bond (to O)", "isotope": "209Bi", "quadrupole_coupling_size_MHz": 676, "highest_NQR_line_MHz": 106}, "O1": {"Vzz_1e21_V_per_m2": 7.91, "asymmetry": 0.91, "isotope": "17O", "quadrupole_coupling_size_MHz": 4.89, "highest_NQR_line_MHz": 1.31}, "O2": {"Vzz_1e21_V_per_m2": 8.02, "asymmetry": 0.33, "isotope": "17O", "quadrupole_coupling_size_MHz": 4.96, "highest_NQR_line_MHz": 1.46}, "O3": {"Vzz_1e21_V_per_m2": -6.38, "asymmetry": 0.7, "isotope": "17O", "quadrupole_coupling_size_MHz": 3.95, "highest_NQR_line_MHz": 1.1}, "O4": {"Vzz_1e21_V_per_m2": 7.88, "asymmetry": 0.76, "isotope": "17O", "quadrupole_coupling_size_MHz": 4.88, "highest_NQR_line_MHz": 1.34}}}, "ground_state": {"method": "r²SCAN", "program": "dft", "energy_above_hull_meV_per_atom": 0, "magnetic_order": "none"}, "notes_on_the_results": {"notes": ["By Löwdin's projections, Bi1's p orbital along the axis of Vzz holds 0.79 electrons, and the two across it 0.53 each on average; Bi2's p orbital along the axis of Vzz holds 0.83 electrons, and the two across it 0.56 each on average. These counts move charge from anions to cations, so they compare only between sites with like neighbours, and to about 0.03 electron. In our tests such counts followed large changes of a gradient, but not always those of about 10%.", "Where the asymmetry is near 1, Vzz's sign and axis say little.", "The remaining notes are on the crystal's structure and ground state.", "Without spin–orbit coupling, a wide gap in r²SCAN of an oxide of Bi is typically within about 10% of the measured edge of absorption."]}, "run_times": {"this_property": ["r²SCAN single point with electric field gradients (26 atoms, 96 k-points, 800 eV cutoff): 63 s on 16 vCPUs (Intel Xeon).", "r²SCAN single point (26 atoms, 96 k-points): 10 s on 16 vCPUs (AMD EPYC).", "Together these used 19 vCPU-minutes."]}}